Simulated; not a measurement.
{"formula": "Y5Sb3", "space_group": "Pnma", "property": "Bader charges", "method": {"name": "r²SCAN+rVV10, with Bader's analysis of the density", "program": "our DFT code", "known_error": "In our tests on over 100 crystals, our DFT code's and VASP's mean charges of an element differed by 0.01 e in the median, and by about 0.3 e at most, in perchlorates, where our DFT code's match a calculation with all the electrons."}, "notes": ["Sites are numbered by element in the order of the structure's list, and are given only where an element's atoms differ by 0.05 e or more.", "A Bader charge is not an oxidation state: in a salt it's usually smaller, and in an alloy it also counts how the atoms share the space.", "Our own script averages the atoms' charges, and gives any maximum of the density on a bond between two like atoms of a non-metal or metalloid to those atoms.", "Electrons between the atoms, as in an electride, count as an atom's unless the density has a maximum there.", "The values leave out spin–orbit coupling."], "caution": "The crystal's structure or ground state is in some doubt; see the notes after the results.", "structure": {"cell": {"a": 11.915, "b": 9.253, "c": 8.119}, "sites": [["Y", "4c", 0.0039, 0.25, 0.0265], ["Y", "4c", 0.2262, 0.25, 0.3286], ["Y", "4c", 0.2921, 0.25, 0.8443], ["Y", "8d", 0.0679, 0.0569, 0.6903], ["Sb", "4c", 0.4768, 0.25, 0.093], ["Sb", "8d", 0.1738, 0.5083, 0.0632]], "relaxed_in": "r²SCAN+rVV10", "starting_structure": "a calculated one from the Materials Cloud three-dimensional crystals database, as copied in the data set Massive Atomic Diversity"}, "values": {"mean_charges_e": {"Y": 1.31, "Sb": -2.11}, "charges_of_unlike_sites_e": {"Y1": 1.16, "Y2": 1.51, "Y3": 1.36, "Y4": 1.27, "Sb1": -2.24, "Sb2": -2.04}, "mean_basin_volumes_Å3": {"Y": 19.3, "Sb": 41.7}, "electrons_outside_the_atoms_per_formula_unit": 0.25}, "ground_state": {"method": "r²SCAN+rVV10", "program": "our DFT code", "energy_above_hull_meV_per_atom": 11, "magnetic_order": "ferromagnetic", "kind_of_order_is_decided_in_this_method": false}, "notes_on_the_results": {"notes": ["The density has maxima away from the nuclei, whose 0.25 electrons per formula unit belong to no atom.", "The remaining notes are on the crystal's structure and ground state.", "The crystal lies 11 meV per atom above another structure of this formula, one from the Materials Project in space group P6_3/mcm.", "The magnetic order is undecided, since the lowest states are too close to rank with confidence. DFT often gives a metal weak moments that the real one lacks, so this one's may not be real."]}, "run_times": {"this_property": ["Our DFT code, r²SCAN+rVV10 single point with Bader charges (32 atoms, 96 k-points, spin-polarised): 2.2 min on 16 vCPUs (AMD EPYC)."]}}